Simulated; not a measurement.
{"fragment": "SiH2Cl2", "formula": "SiH2Cl2", "covered_by": "Si*, 18 in the cell, or 11.8 a nm²", "face": "TaSi₂(10-12)", "about": "Part of a network of reactions for the thermal atomic layer deposition of TaSi2 on itself. The slab was cut from the crystal at rev-vdW-DF2's lattice (a = 4.800, c = 6.586 Å), and is 7.6 Å thick, with its lowest 52% of atoms held and Si outermost. In rev-vdW-DF2 it had the lowest surface energy of 24 endings of 6 low-index faces that aren't polar, each in its smallest cell, at chemical potentials midway between those of the film's equilibria with its two neighbouring solids. In rev-vdW-DF2's tests of this slab with Cl, CO and an adatom, a finer k-mesh than the energies' moved an energy of adsorption by up to 0.009 eV (0.6%), a wider cell (where the site was the same) by 0.01 eV (0.7%), and more held layers by 0.06 eV (3.8%), where the percentages are of those energies' mean size.", "method": "Plane-wave PAW DFT in our DFT code. rev-vdW-DF2 made the structures and vibrations, from starts that learned potentials proposed, and r²SCAN+rVV10, optB88-vdW and RPBE are single points on those structures. optB88-vdW is close kin to rev-vdW-DF2, so their agreement shows little. RPBE has no dispersion, so it binds large fragments too weakly, to the slab and to each other. A star marks what is adsorbed. Energies are electronic, with no zero-point energy unless they say so. PET-MAD ran with D3 dispersion. The slab is Ta27Si60, with its lowest 45 atoms held, in a cell of 1.53 nm² by 27.5 Å, with a dipole correction. Its k-mesh is 2×2 shifted for structures and 3×3 shifted for energies, which are extrapolated from a Gaussian smearing of 0.2 eV. Each energy had a search for lower electronic states. rev-vdW-DF2's also tested for a magnet, and the other methods have spin only where it found one. In a bond or a structure the slab's atoms are marked (s) and the layer's (l), and z is from the slab's highest atom under the layer alone. Atoms count as bonded within 1.22 times the sum of their covalent radii plus 0.1 Å, and hollows of different stacking aren't told apart. Wavenumbers are with the slab held still, so by the reduced mass the stretch of a bond to one of its atoms is too low, by up to about half where that atom is much the lighter. The layer is held still too, so the stretch of a heavy atom's bond to one of its light atoms can be several times too low. The layer serves as the surface. Its atoms stay near their places in the lowest arrangement found in which all touch the slab, and none of the slab's moves by over about 1.8 Å. Each energy is taken against that layer alone. Whatever the equation names is added to the whole layer. Whether such a layer would form, or last at a process's temperature, isn't tested here.", "the_layer_alone_in_rev-vdW-DF2": {"copies_by_their_bonds": {"Si to 1 Si and 1 Ta": 5, "Si to 3 Si and 1 Ta": 4, "Si to 2 Si and 2 Ta": 4, "Si to 1 Si": 2, "Si to 4 Si and 2 Ta": 1, "Si to 1 Si and 2 Ta": 1, "no bond to the slab": 1}, "contacts_of_bonding_length_between_copies": {"Si–Si": 20}, "it_rebuilds_the_face": "It moves atoms of the slab by up to about 1.6 Å."}, "known_errors": ["Against 9 binding energies of H, O and small molecules on Ru, Rh and Ir, derived from measurements, the mean absolute error was 0.33 eV (29% of the mean size) in rev-vdW-DF2, 0.49 (43%) in r²SCAN+rVV10, 0.33 (29%) in optB88-vdW and 0.29 (25%) in RPBE. In rev-vdW-DF2, all of them were too strong. RPBE's error is mostly that of NH₃ and two alkanes, which it binds too weakly or not at all. In rev-vdW-DF2, 7 differences between them of over 0.2 eV (0.61 on average) were 25% off, and 100% had the right sign. So rev-vdW-DF2 missed our pass mark (0.2 eV and 25%, with differences under 50% off and 85% right in sign). Trends between faces are barely tested. No measured case had a halogen, a precursor or a large ligand, or was on Mo or a compound.", "That check is of clean faces. Among spectators only two values were checked, water's binding among O on Ru and CO's barrier to burning among O on Rh (with 0.44 of a layer, against the measured 0.5), and the mean absolute error was 0.18 eV (20% of the mean size) in rev-vdW-DF2, 0.33 (37%) in r²SCAN+rVV10, 0.18 (21%) in optB88-vdW and 0.27 (30%) in RPBE. These are too few for a pass.", "A lower arrangement may exist. A fragment that is no step's reactant has seldom had such a start.", "Of 161 random states and tops on covered faces, a search twice as long from another seed found one lower by over 0.1 eV for 29 (18%), by 1.12 eV at most, and only a higher one for 25. It found one for 1 of the 2 that had none.", "In 14 random cases with no spin in the narrower cells, VASP's r²SCAN+rVV10 gave the saddles' heights over their two ends within 0.008 eV of this program's on average (1.0% of their mean size), and 0.04 eV at worst."], "search": "The learned potential PET-MAD relaxed 112 starts, and then 64 changes to the lowest. The starts brought the free molecule down onto the layer, so a lower form may lie behind a barrier. Another learned potential relaxed the lowest again, with more starts. DFT relaxed 5 of the proposed structures.", "reaction": "SiH2Cl2(g) → SiH2Cl2*", "its_energy_eV": {"covered": {"rev-vdW-DF2": -0.48, "r²SCAN+rVV10": -0.48, "optB88-vdW": -0.57, "RPBE": 0.3, "range": "0.87 eV, 190% of their mean size (0.09 eV without RPBE)", "signs": "differ, but only by RPBE's"}, "clean": {"rev-vdW-DF2": -0.88, "r²SCAN+rVV10": -0.91, "optB88-vdW": -0.73, "RPBE": 0.03}}, "rise_from_the_clean_face_eV": {"rev-vdW-DF2": 0.4, "r²SCAN+rVV10": 0.43, "optB88-vdW": 0.16, "RPBE": 0.27, "range": "0.27 eV, 86% of their mean size (0.27 eV without RPBE)", "signs": "agree"}, "in_rev-vdW-DF2": {"bonded": "no bond to the slab", "bonded_on_the_clean_face": "Si to 1 Si and 2 Ta; H to 1 Ta (×2)", "bonds_to_the_slab_Å": "none, and the nearest contact is 2.99 Å", "own_bonds_Å": {"Cl1–Si2": 2.06, "Si2–H3": 1.49, "Si2–H4": 1.48, "Si2–Cl5": 2.06}, "bader_charge_e": -0.07, "bader_charges_e": {"Cl1": -0.75, "Si2": 2.73, "H3": -0.66, "H4": -0.63, "Cl5": -0.75}, "work_function_eV": {"the_layer_alone": 4.92, "with_it": 5.0}, "wavenumbers_cm-1": "25 37 39 42 53 106 176 488 543 575 684 805 880 2156 2210", "structure_Å": "Cl1 0.00 0.00 3.22; Si2 -0.62 1.91 2.77; H3 -0.85 1.98 1.30; H4 0.40 2.87 3.25; Cl5 -2.40 2.30 3.73"}, "notes": ["SiH2Cl2* is bound differently on the clean face (Si to 1 Si and 2 Ta; H to 1 Ta (×2)), so the two faces' values are of unlike states."], "doubts": ["Some of these results are doubtful; see the notes after them."], "notes_on_the_results": {"doubts": ["In rev-vdW-DF2 2 of 4 starts of SiH2Cl2* on the clean face didn't stay as they were. The lowest of those became SiHCl2* + H*, 0.06 eV above the given state, which may be short-lived."]}, "run_times": ["a search for a fragment's layers with the learned potential PET-MAD (120 atoms): 3,167 s on 16 vCPUs (AMD EPYC).", "anneals by molecular dynamics, and relaxations with a learned potential, and not DFT (105 atoms): 94 s on one shared H100.", "relaxations with a learned potential, and not DFT, 2 runs (105 to 110 atoms): 2 to 19 s each on one shared H100.", "rev-vdW-DF2 relaxation of a slab in our DFT code, 9 runs (105 to 110 atoms): 73 to 617 s each on 16 vCPUs (AMD EPYC, Intel Xeon).", "rev-vdW-DF2 single point on a slab in our DFT code, with a search for lower electronic states, 4 runs (105 to 110 atoms): 32 to 711 s each on 16 vCPUs (AMD EPYC, Intel Xeon).", "a search for a fragment's poses with the learned potential PET-MAD (110 atoms): 663 s on 16 vCPUs (Intel Xeon).", "r²SCAN+rVV10 single point on a slab in our DFT code, with a search for lower electronic states, 2 runs (105 to 110 atoms): 248 to 628 s each on 16 vCPUs (AMD EPYC, Intel Xeon).", "optB88-vdW single point on a slab in our DFT code, with a search for lower electronic states, 2 runs (105 to 110 atoms): 71 to 74 s each on 16 vCPUs (AMD EPYC).", "RPBE single point on a slab in our DFT code, with a search for lower electronic states, 2 runs (105 to 110 atoms): 74 to 79 s each on 16 vCPUs (AMD EPYC, Intel Xeon).", "rev-vdW-DF2 force constants of an adsorbate by finite differences in our DFT code (110 atoms): 597 s on 16 vCPUs (AMD EPYC)."]}